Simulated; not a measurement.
{"formula": "Pd3(AsO4)2", "space_group": "P-1", "property": "relaxed structure and formation energy", "method": {"name": "r²SCAN", "program": "dft", "known_error": "On oxides and halides in our tests, it missed measured formation enthalpies by 0.07 eV per atom and volumes by 1% on average. Its competing phases and elements may have used any of our builds. Put on one zero, their energies agreed within 0.13 meV per atom in nine of ten, but about one magnetic run in fifty ended in another state."}, "notes": ["The hull is built from a list of measured and predicted phases of these elements, in the same method. Most of those were relaxed by a learned potential and then loosely by DFT, which in a few left the potential's cell as it was.", "In our tests the cohesive energies of 22 transition metals missed by 0.4 eV per atom on average, and a compound carries its elements' errors in proportion.", "A label such as Pd1 counts that element's sites, in the structure's order.", "The formation energy is relative to fcc Pd (ferromagnetic in r²SCAN, unlike the real metal; the moments lower that metal by about 10 meV per Pd atom), black As (not its usual form) and O₂ molecules.", "Our list of phases has no other structure of this formula, so none was compared."], "caution": "Some of these results are doubtful; see the notes after them.", "structure": {"cell": {"a": 5.269, "b": 6.293, "c": 6.382, "alpha": 75.84, "beta": 88.47, "gamma": 64.9}, "sites": [["Pd", "1a", 0, 0, 0], ["Pd", "2i", 0.253, 0.182, 0.3327], ["As", "2i", 0.3353, 0.3143, 0.7938], ["O", "2i", 0.1392, 0.5908, 0.6369], ["O", "2i", 0.1648, 0.2322, 0.0152], ["O", "2i", 0.3542, 0.7026, 0.1326], ["O", "2i", 0.3597, 0.0973, 0.6572]], "relaxed_in": "r²SCAN", "before_relaxation": {"source": "a calculated one from the Open Quantum Materials Database", "space_group": "P-1", "cell": {"a": 5.221, "b": 5.698, "c": 6.42, "alpha": 72.63, "beta": 86.56, "gamma": 67.85}, "sites": [["Pd", "1a", 0, 0, 0], ["Pd", "2i", 0.25, 0.179, 0.3422], ["As", "2i", 0.3552, 0.3324, 0.7835], ["O", "2i", 0.1564, 0.6346, 0.6157], ["O", "2i", 0.1797, 0.2453, 0.0209], ["O", "2i", 0.3307, 0.6695, 0.156], ["O", "2i", 0.3549, 0.0795, 0.6691]]}}, "values": {"formation_energy_eV_per_atom": -0.865, "energy_above_hull_meV_per_atom": 72, "cohesive_energy_eV_per_atom": 4.0, "band_gap_eV": 0.99, "gap_is_direct": true, "least_direct_gap_eV": 0.99, "density_g_per_cm3": 5.36, "volume_Å3_per_atom": 14.24, "magnetic_order": "none", "dimensions_of_bonding": 3, "is_polar": false, "nearest_neighbours_Å": {"As–O": 1.67, "Pd–O": 1.99}, "neighbours": {"Pd1 and Pd2": "4 O at 1.99 to 2.04 Å [PdO₄ square, angles 82 to 94°]", "As": "4 O (2 at 1.67, 1 at 1.74 and 1 at 1.75 Å) [AsO₄ tetrahedron, angles 99 to 114°]", "O1 and O3": "1 As at 1.67 Å and 1 Pd at 1.99 to 2.01 Å (As–O–Pd 128 to 129°)", "O2 and O4": "1 As at 1.74 to 1.75 Å and 2 Pd at 2.01 to 2.04 Å"}, "shortest_distances_of_other_pairs_Å": {"Pd–Pd": 3.07}, "lowest_mixture_of_other_formulas": [{"formula": "PdAs2O6", "space_group": "P-31m", "share_of_atoms": 0.692, "formation_energy_eV_per_atom": -1.092, "structure_is_from": "the Materials Project"}, {"formula": "PdO", "space_group": "P4_2/mmc", "share_of_atoms": 0.308, "formation_energy_eV_per_atom": -0.586, "structure_is_from": "the Materials Project"}], "energy_above_that_mixture_meV_per_atom": 72}, "notes_on_the_results": {"notes": ["DFT reaches this structure both by itself and after a learned potential has taken the relaxation's first steps. No distortion of lower symmetry was looked for, except any that an order of spins or orbitals brings, so the crystal may be unstable against one.", "Through its 4 O, Pd1 shares corners with 2 Pd (Pd–O–Pd 105°) and 4 As. Through its 4 O, Pd2 shares an edge with 1 Pd, and corners with 1 Pd (Pd–O–Pd 105°) and 4 As. Through its 4 O, As shares corners with 6 Pd.", "No moments survive from a start with parallel spins.", "The band gap is direct, at the zone-boundary point k = (0.5, 0.5, 0). Here k is in the reciprocal axes of the conventional cell.", "In our tests on compounds of Rh, Ir, Pd, Pt or Au with oxygen or a halogen, so narrow a gap in r²SCAN was typically 45 to 65% narrower than HSE06's, which may itself be too wide."]}, "run_times": {"relaxation_and_ground_state": ["The learned potential PET-MAD, first guess at the structure, which DFT may not use (13 atoms): 11 s on 4 vCPUs (Intel Xeon).", "r²SCAN single point, 2 runs (13 atoms, 60 k-points, spin-polarised): 20 to 21 s each on 4 vCPUs (AMD EPYC).", "r²SCAN single point (13 atoms, 216 k-points): 8 s on 16 vCPUs (AMD EPYC).", "r²SCAN relaxation, 3 runs (13 atoms): from 8 s (60 k-points, 2 steps) to 15 s (120 k-points, 6 steps) on 16 vCPUs (AMD EPYC), summing to 33 s.", "r²SCAN single point with band energies, 2 runs (13 atoms, 120 k-points): 8 s (bands at 22 k-points) and 16 s (bands at 384 k-points) on 16 vCPUs (AMD EPYC).", "Together these used 21 vCPU-minutes."]}}